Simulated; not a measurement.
{"formula": "C6H10Cl2N2O", "space_group": "P-1", "property": "relaxed structure and formation energy", "method": {"name": "r²SCAN+rVV10", "program": "dft", "known_error": "On molecular and organic crystals with hydrogen in our tests, none with a Hubbard U, it put 14 formation energies 0.1 eV per atom below their measured enthalpies, and made volumes 5% too small, on average. Its competing phases and elements may have used any of our builds. Put on one zero, their energies agreed within 0.13 meV per atom in nine of ten, but about one magnetic run in fifty ended in another state."}, "notes": ["The hull is built from a list of measured and predicted phases of these elements, in the same method. Most of those were relaxed by a learned potential and then loosely by DFT, which in a few left the potential's cell as it was.", "The formation energy leaves out zero-point energy, which matters with so much hydrogen, and in our tests those of compounds rich in N–H bonds lay 0.06 to 0.19 eV per atom below their measured enthalpies.", "The cohesive energy is relative to free atoms, and not to free molecules.", "An organic compound can lie far above the hull and still keep, since its bonds change only over high barriers.", "The groups are judged by their atoms' distances, and leave out bonds to metals.", "A label such as C1 counts that element's sites, in the structure's order.", "The formation energy is relative to graphite, H₂ molecules, O₂ molecules, N₂ molecules and Cl₂ molecules.", "Our list of phases has no other structure of this formula, so none was compared.", "In a crystal of molecules, the gap in r²SCAN+rVV10 was typically 35 to 45% narrower than by G₀W₀ in our tests."], "structure": {"cell": {"a": 4.825, "b": 7.841, "c": 11.904, "alpha": 71.62, "beta": 79.31, "gamma": 73.58}, "sites": [["C", "2i", 0.0117, 0.338, 0.2542], ["C", "2i", 0.0453, 0.4795, 0.1506], ["C", "2i", 0.1787, 0.3631, 0.8772], ["C", "2i", 0.2519, 0.6431, 0.6737], ["C", "2i", 0.4341, 0.3459, 0.8014], ["C", "2i", 0.4755, 0.4859, 0.6992], ["H", "2i", 0.1516, 0.2534, 0.9578], ["H", "2i", 0.1412, 0.808, 0.5082], ["H", "2i", 0.1653, 0.8301, 0.233], ["H", "2i", 0.2463, 0.4654, 0.0921], ["H", "2i", 0.2312, 0.9212, 0.5906], ["H", "2i", 0.2697, 0.8437, 0.087], ["H", "2i", 0.3229, 0.5268, 0.3592], ["H", "2i", 0.387, 0.1764, 0.2281], ["H", "2i", 0.4306, 0.937, 0.1558], ["H", "2i", 0.4914, 0.7788, 0.5251], ["O", "2i", 0.2189, 0.1823, 0.2906], ["N", "2i", 0.2824, 0.7961, 0.5691], ["N", "2i", 0.3408, 0.825, 0.1685], ["Cl", "2i", 0.1379, 0.2041, 0.5983], ["Cl", "2i", 0.2917, 0.8727, 0.8997]], "relaxed_in": "r²SCAN+rVV10", "before_relaxation": {"source": "a measured one from the Crystallography Open Database", "space_group": "P-1", "cell": {"a": 4.827, "b": 8.056, "c": 12.065, "alpha": 71.24, "beta": 78.74, "gamma": 72.95}, "sites": [["C", "2i", 0.0053, 0.3449, 0.2495], ["C", "2i", 0.0401, 0.4851, 0.1482], ["C", "2i", 0.1817, 0.3589, 0.8769], ["C", "2i", 0.2577, 0.6362, 0.6782], ["C", "2i", 0.4365, 0.3419, 0.8008], ["C", "2i", 0.4794, 0.4806, 0.7006], ["H", "2i", 0.1593, 0.2635, 0.9463], ["H", "2i", 0.1651, 0.8016, 0.5232], ["H", "2i", 0.1901, 0.826, 0.2306], ["H", "2i", 0.2159, 0.4735, 0.0965], ["H", "2i", 0.2435, 0.892, 0.5982], ["H", "2i", 0.2696, 0.8418, 0.1029], ["H", "2i", 0.3444, 0.5314, 0.3509], ["H", "2i", 0.3508, 0.1834, 0.2303], ["H", "2i", 0.4167, 0.9222, 0.1625], ["H", "2i", 0.4753, 0.7691, 0.5404], ["O", "2i", 0.2121, 0.1894, 0.2843], ["N", "2i", 0.2883, 0.7891, 0.5753], ["N", "2i", 0.3387, 0.8281, 0.1711], ["Cl", "2i", 0.1348, 0.1973, 0.5946], ["Cl", "2i", 0.2938, 0.8746, 0.9026]]}}, "values": {"formation_energy_eV_per_atom": -0.392, "energy_above_hull_meV_per_atom": 164, "cohesive_energy_eV_per_atom": 4.42, "band_gap_eV": 3.77, "gap_is_direct": false, "least_direct_gap_eV": 3.8, "density_g_per_cm3": 1.61, "volume_Å3_per_atom": 9.71, "magnetic_order": "none", "covalent_groups_of_non_metals_per_formula_unit": {"C6H10N2O": 1}, "dimensions_of_bonding": 0, "is_polar": false, "nearest_neighbours_Å": {"H–O": 0.99, "H–N": 1.03, "C–H": 1.08, "C–O": 1.35, "C–C": 1.38, "H–Cl": 2.01}, "neighbours": {"C1": "1 O at 1.35 Å and 2 C at 1.39 Å", "C2, C3 and C6": "1 H at 1.08 to 1.09 Å and 2 C at 1.38 to 1.39 Å (C–C–C 118 to 120°)", "C4 and C5": "2 C at 1.38 to 1.39 Å and 1 N at 1.45 to 1.46 Å", "H1, H4 and H7": "1 C at 1.08 to 1.09 Å", "H2, H3, H5, H6, H9 and H10": "1 N at 1.03 to 1.05 Å, facing 1 Cl at 2.05 to 2.24 Å (N–H···Cl 159 to 172°)", "H8": "1 O at 0.99 Å, facing 1 Cl at 2.01 Å (O–H···Cl 170°)", "O": "1 H at 0.99 Å and 1 C at 1.35 Å", "N1 and N2": "3 H at 1.03 to 1.05 Å and 1 C at 1.45 to 1.46 Å", "Cl1": "2 H at 2.05 and 2.10 Å (100° apart)", "Cl2": "1 H at 2.01 Å"}, "lowest_mixture_of_other_formulas": [{"formula": "NH4Cl", "space_group": "P-43m", "share_of_atoms": 0.571, "formation_energy_eV_per_atom": -0.706, "structure_is_from": "the Materials Project"}, {"formula": "C", "share_of_atoms": 0.286}, {"formula": "H2O", "space_group": "R-3", "share_of_atoms": 0.143, "formation_energy_eV_per_atom": -1.067, "structure_is_from": "the Materials Project"}], "energy_above_that_mixture_meV_per_atom": 164}, "measured": ["Measured at 190 K: a = 4.827 Å, b = 8.056 Å, c = 12.065 Å, α = 71.24°, β = 78.74° and γ = 72.95° (Muller et al., Zeitschrift für Kristallographie - New Crystal Structures, 2021; COD 8104806). The relaxed volume is 3.4% smaller. In the measured cell, the relaxed fractional coordinates put every atom but H within 0.09 Å of its measured place, and every H within 0.22 Å. A measured place of H is often rough, above all where it was found with X-rays, which hardly see H and put it too near the atom that it is bonded to.", "Measured: volume 10.05 Å³/atom (190 K, diffraction)."], "notes_on_the_results": {"notes": ["DFT reaches this structure both by itself and after a learned potential has taken the relaxation's first steps. No distortion of lower symmetry was looked for, except any that an order of spins or orbitals brings, so the crystal may be unstable against one.", "The strongest bonds, judged by their lengths, form separate C₆H₁₀ON₂ groups and single Cl atoms, and the shortest contact between those is H–Cl at 2.01 Å. Between atoms other than H it is O–Cl at 2.99 Å.", "The relaxed crystal is itself among the listed phases, and the Materials Project or the COD lists a sample in its space group.", "No moments survive from a start with parallel spins.", "The band gap is indirect, from the zone-boundary point k = (0.5, 0, 0.5) to the zone-boundary point k = (0.5, 0.5, 0.5). The least direct gap lies at the zone-boundary point k = (0.5, 0, 0.5). Here k is in the reciprocal axes of the conventional cell."]}, "run_times": {"relaxation_and_ground_state": ["The learned potential PET-MAD, first guess at the structure, which DFT may not use (42 atoms): 23 s on 4 vCPUs (AMD EPYC).", "r²SCAN+rVV10 single point, 2 runs (42 atoms, 24 k-points, spin-polarised): 8 to 12 s each on 16 vCPUs (AMD EPYC).", "r²SCAN+rVV10 relaxation, 3 runs (42 atoms): from 13 s (24 k-points, 8 steps) to 22 s (24 k-points, 12 steps) on 16 vCPUs (AMD EPYC), summing to 51 s.", "r²SCAN+rVV10 single point with band energies, 3 runs (42 atoms, 24 k-points): from 10 s (bands at 45 k-points) to 18 s (bands at 132 k-points) on 16 vCPUs, summing to 42 s.", "Together these used 32 vCPU-minutes."]}}